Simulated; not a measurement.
{"formula": "Cu2CdI4", "space_group": "P-42m", "property": "orbital make-up of the electronic states", "method": {"name": "r²SCAN+rVV10, with Löwdin's projections of the states", "program": "our DFT code", "known_error": "In our tests on 61 crystals, our DFT code and VASP agreed within 0.05 eV on a centre and 1 point on a share nine times in ten, but another choice of orbitals often changes a share by 10 to 60% of itself, and typically moves a centre by 0.1 eV, or by 0.3 for an early metal's d and 0.7 for a metal's p."}, "notes": ["Our DFT code projects the states on free atoms' orbitals, made orthogonal by Löwdin's method, and our own script averages over energy, so counts and shares are approximate.", "A shell's centre is the mean energy of the middle 80% of its filled states, over all its element's atoms, and its marks are the means around their 10% and 90% points. Its count includes its share of the bonds, so a formally empty shell has one too.", "In our tests against measurement (in arXiv:1505.05245 and arXiv:2007.11150), r²SCAN put the d states of Zn and Cd 1.6 to 3.2 eV too high.", "Energies are from the valence-band top, and states are counted down to −12 eV, or −17 for Cd 4d and I 5p. A shell may have gaps between its marks, so its centre is a mean and needn't be a level. Weight in a distant band can pull a mark far out, and the centre too.", "The shares of the highest filled and the lowest empty state are means over any states that are degenerate with them. Those within 0.3 eV can differ, since a flatter band nearby can outweigh that state.", "These states are calculated without spin–orbit coupling, which would split I 5p.", "The remaining notes are on the crystal's structure and ground state.", "r²SCAN binds monovalent Cu in halides too weakly against divalent Cu and the metal, by 0.3 to 0.5 eV for each Cu atom in our tests against measurement. So it makes the real CuCl, CuBr and CuI unstable, and halides with less Cu too stable.", "r²SCAN+rVV10 puts Cu's and Ag's filled d levels too high, so such a compound's gap is typically 1 to 2 eV too narrow, and can close.", "With spin–orbit coupling a gap in r²SCAN+rVV10 is usually too narrow, so it needn't be nearer the real one than the gap without."], "caution": "Some of these results are doubtful; see the notes after them.", "values": {"filled_shells": {"Cu 3d": {"electrons_per_atom": 9.9, "centre_eV": -1.26, "lower_mark_eV": -3.0, "upper_mark_eV": -0.5}, "Cd 4d": {"electrons_per_atom": 10.0, "centre_eV": -8.99, "lower_mark_eV": -9.0, "upper_mark_eV": -8.9}, "I 5p": {"electrons_per_atom": 5.5, "centre_eV": -3.16, "lower_mark_eV": -4.9, "upper_mark_eV": -0.9}}, "shares_within_0.3_eV_of_the_valence_band_top_percent": {"Cu 3d": 58, "I 5p": 40, "the rest": 2}, "shares_within_0.3_eV_of_the_conduction_band_bottom_percent": {"I 5p": 24, "Cu 3d": 3, "the rest": 73}, "shares_of_the_highest_filled_state_percent": {"Cu 3d": 49, "I 5p": 48, "the rest": 2}, "shares_of_the_lowest_empty_state_percent": {"I 5p": 19, "Cu 3d": 3, "the rest": 78}}, "structure": {"cell": {"a": 6.065, "c": 6.145}, "sites": [["Cu", "2e", 0.5, 0, 0], ["Cd", "1b", 0.5, 0.5, 0.5], ["I", "4n", 0.2325, 0.2325, 0.24]], "relaxed_in": "r²SCAN+rVV10", "starting_structure": "a calculated one from the Open Quantum Materials Database"}, "ground_state": {"method": "r²SCAN+rVV10", "program": "our DFT code", "energy_above_hull_meV_per_atom": 32, "magnetic_order": "none"}, "notes_on_the_results": {"notes": ["The rest of the states lies in shells that aren't named, such as most elements' outer s, or in no orbital, as between the atoms. At the conduction-band bottom it is so large that the named shells are a poor description. Most metals' empty p shells aren't projected on, so their neighbours' counts and shares take in part of that weight."]}, "run_times": {"this_property": ["Our DFT code, r²SCAN+rVV10 single point with density of states (7 atoms, 4×4×4 k-mesh, 9×9×9 k-mesh for the density of states): 31 s on 16 vCPUs (Intel Xeon)."]}}